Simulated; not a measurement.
{"formula": "MgNiRuSn", "space_group": "F-43m", "property": "optical response and colour of a metal", "method": {"name": "r²SCAN", "program": "dft", "known_error": "In our tests on 21 metals, its reflectance near 633 nm missed the measured one by 4 percentage points in the median, but by 19 to 28 in copper, TiN and AuAl₂, and in an earlier test by 38 in VN."}, "notes": ["The spectrum is that of independent particles, without local fields or spin–orbit coupling. The free electrons' damping isn't calculated, but taken as 0.1 eV. The transitions between bands are smeared by 0.1 eV, and their lifetimes, which would smooth peaks and dips, are left out.", "A reflectance is a flat surface's at normal incidence, and the colour is that of its mirror reflection in daylight. They and ε are means over polarisations. The film is free-standing and has that mean ε, and the sunlight is AM1.5G. The sphere is far smaller than the wavelength, and a value for a range is a mean over photon energy.", "The lowest plasmon is taken as the first energy at which ε₁ rises through zero with an ε₂ under 2, or under 5 if that zero is sharp. The strongest peak of energy loss can lie far higher. Over 8 eV ε₁ often grazes zero, so the plasmon can be many eV wide, and another zero could have counted. Its energy hasn't been tested against measurement."], "values": {"unscreened_plasma_energy_of_free_electrons_eV": 4.52, "lowest_plasmon_eV": 17.95, "interband_onset_eV": null, "reflectance_percent": {"450 nm": 43, "550 nm": 46, "633 nm": 52, "650 nm": 54}, "permittivity_at_633_nm": {"ε1": -2.8, "ε2": 14}, "interband_ε2": {"0.5 eV": 49, "0.75 eV": 32, "1 eV": 26, "1.25 eV": 22, "1.5 eV": 18, "2 eV": 13, "3 eV": 9.5, "5 eV": 7.4}, "plasmonic_quality_−ε1/ε2_at_633_nm": 0.2, "colour_CIELAB": {"L*": 74, "a*": 2, "b*": 4, "C*": 5}, "sunlight_absorbed_by_an_opaque_piece_percent": 45, "daylight_through_a_10_nm_film_percent": 34, "absorption_of_a_small_sphere_in_water_um2_per_um3": {"400 to 700 nm": 20, "700 to 1350 nm": 6.7}, "mean_interband_ε2_from_800_to_2500_nm": 28}, "structure": {"cell": {"a": 6.203}, "sites": [["Mg", "4a", 0, 0, 0], ["Ni", "4c", 0.25, 0.25, 0.25], ["Ru", "4d", 0.75, 0.75, 0.75], ["Sn", "4b", 0.5, 0.5, 0.5]], "relaxed_in": "r²SCAN", "starting_structure": "a calculated one from the Open Quantum Materials Database"}, "ground_state": {"method": "r²SCAN", "program": "dft", "energy_above_hull_meV_per_atom": 44, "magnetic_order": "none"}, "notes_on_the_results": {"notes": ["The mean ε₁ first rises through zero at 2.26 eV, but with an ε₂ of 13 that is too damped to count as a plasmon. The lowest zero that is sharp, or has little loss, is the plasmon at 17.95 eV.", "Up to 8 eV, the mean ε₂ of the transitions between bands has local peaks of 52 at 0.4 eV and 12 at 6.9 eV. It is already over 1 at 0.3 eV, the lowest energy that is looked at, so no onset is given. A clear window, in which it stays under 1 just above the plasmon, is looked for only where the plasmon lies under 5 eV.", "Between 0.5 and 5 eV, a small sphere of it in water absorbs with its most prominent peak at 4.04 eV, where its cross-section for each volume is 41 μm² per μm³ and ε is 1.3 + 7.6i. The sphere's plasmon needs ε₁ near −3.5 and a small ε₂."]}, "run_times": {"this_property": ["r²SCAN single point with independent-particle optics (4 atoms, 1,024 k-points, 59 bands, k·p interpolation between the k-points): 29 s on 4 vCPUs (AMD EPYC)."]}}